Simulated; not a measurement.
{"formula": "AgZnGaSe3", "space_group": "Cm", "property": "barrier to an ion's migration", "of": {"ion": "Ag", "charge": 1, "mechanism": "vacancy", "path": "the easiest"}, "method": {"name": "r²SCAN+rVV10 in a supercell, on paths from nudged elastic bands in the learned potential PET-MAD", "program": "The DFT code, with UPET 0.3.1 and ASE 3.30 for the paths", "known_error": "For vacancies of singly charged cations in eleven crystals in our tests, plain r²SCAN missed measured barriers by 0.1 eV on average, and at worst by 0.3 eV."}, "notes": ["The barrier is the least energy, above the lowest form of one isolated vacancy, at which the hops that were found join into an endless path. The energy to make the vacancy, its binding to other defects, and zero-point motion are left out.", "The supercell has 48 atoms and repeats every 9.9 Å, with the crystal's lattice held. The vacancy is made by removing Ag⁺, against a uniform background charge, so no polaron goes with it.", "The potential's own figures, the neighbours at the saddle and the size corrections come from structures that the learned potential PET-MAD relaxed and DFT didn't. The potential was trained on r²SCAN, and has no notion of charge.", "Each energy has its own size correction, for the strain between the defect and its periodic copies, which the potential finds in a cell of 288 atoms.", "The search follows a limited number of forms and hops, and can miss a lower path.", "Fixed settings of the search for hops, unless a run says otherwise: BFGS relaxes the defect's forms to 0.015 eV/Å or for 150 steps, whichever comes first. Each hop is first relaxed halfway along, in up to 5 of the roomiest ways past the atoms in between. Only hops that may bear on a barrier, and a few more, get a band, by one of those ways. Another way gets one only if its middle lies below that band's top, so a lower way can be missed. A band starts with 5 to 9 images between its ends, and has springs of 1 eV/Å² and the improved tangent. FIRE moves it to 0.3 eV/Å or for 25 steps, and then, with its top image climbing and looser limits for the others, to 0.04 eV/Å or for 80 steps. A band that passes a resting place is split there. A top image that hasn't settled is then moved on its own, by BFGS. A hop is given up if its ends relax to other places, if over 0.12 eV/Å is left on its top image, or if an atom jumps over 2.2 Å between images. In a larger cell BFGS relaxes each form and saddle to 0.01 eV/Å or for 110 steps, with a saddle kept from moving along its unstable mode, or along its band if none is found. It counts as lost there if its fastest atom's distance to one of its 4 nearest neighbours changes by over 0.3 Å. Any band still running 120 minutes into the search is stopped, and so is any relaxation at 180 minutes.", "Fixed settings of the denser bands in PET-MAD: up to 12 hops that still have no saddle, and may decide the easiest path or the barrier that was asked for, get such bands from two starts, and keep the lower. Those have 7 to 35 images between their ends, whatever number the run has set, and springs of 5 eV/Å². FIRE moves them whole for up to 250 steps, and only then do their top images climb, by BFGS. They are given up 220 minutes into the search, and in this potential the search's other two limits on time are 180 minutes longer than usual.", "Fixed settings of DFT's correction of a hop: it takes up to 10 quasi-Newton steps, which start from the potential's force constants and move no atom over 0.2 Å. They end once the next is predicted to change the energy by under 0.02 eV, or 0.06 after the last that is allowed, and that change is added. A saddle whose first forces reach 0.15 eV/Å (rms) is also tested by a step off it, if any step is left.", "The remaining notes are on the crystal's structure and ground state.", "r²SCAN+rVV10 puts Cu's and Ag's filled d levels too high, so such a compound's gap is typically 0.6 to 1.1 eV too narrow, and can close."], "caution": "Some of these results are doubtful; see the notes after them.", "structure": {"cell": {"a": 13.524, "b": 3.984, "c": 5.9, "beta": 116.03}, "sites": [["Ag", "2a", 0, 0, 0], ["Zn", "2a", 0.3318, 0, 0.345], ["Ga", "2a", 0.6635, 0, 0.6589], ["Se", "2a", 0.1752, 0, 0.9169], ["Se", "2a", 0.4972, 0, 0.2873], ["Se", "2a", 0.8212, 0, 0.5713]], "relaxed_in": "r²SCAN+rVV10", "starting_structure": "a calculated one, made by putting other elements into a structure from the Materials Project or the Crystallography Open Database and relaxing it with the learned potential PET-OMat"}, "values": {"barrier_eV": 0.6, "path_crosses_the_crystal": "along b", "hops_calculated_in_DFT": [{"between": "two Ag sites", "length_Å": 3.98, "direction": "along b", "saddle_above_the_lowest_form_eV": 0.6}], "neighbours_of_the_moving_ion": {"at_the_limiting_saddle": "5 Se at 2.56 to 2.94 Å and 1 Zn at 3.01 Å", "nearest_other_atom_there": "Ga at 3.14 Å", "nearest_Se_there_had_they_not_moved": "2.40 to 3.06 Å", "nearest_Se_when_it_is_on_its_lattice_site": "4 at 2.62 Å"}, "size_correction_in_the_barrier_eV": -0.01, "by_the_learned_potential_alone": {"barrier_eV": 0.66, "energies_along_the_limiting_hop_without_size_correction_eV": [0.0, 0.12, 0.38, 0.59, 0.67, 0.61, 0.4, 0.13, 0.0], "limiting_hop_bows_by_Å": 0.8}}, "ground_state": {"method": "r²SCAN+rVV10", "program": "dft", "energy_above_hull_meV_per_atom": 21, "magnetic_order": "none"}, "notes_on_the_results": {"notes": ["For the vacancy and the saddle, DFT's energy is that of a structure which the potential relaxed and DFT didn't, since DFT's forces on it were already small.", "On the potential's vacancy and saddle, r²SCAN+rVV10 found forces of 0.05 eV/Å (rms), for which the change from relaxing, under 0.02 eV, was only estimated.", "Of 2 candidate hops, the potential has a finished band for each. With no correction for the cell's size, it has the limiting hop's top at 0.67 eV. The lowest hop that this calculation left to the potential is one of 5.90 Å along c, with its top at 1.43 eV.", "By the potential alone, on structures that it relaxed and with its size corrections, joining hops into one network in the bc plane takes 0.68 eV more than its own easiest path. The search tries no hop longer than 6.3 Å, and that network's highest hop is nearly that long, so it may have missed a lower path.", "No barrier is given for all three directions, since Ag's sites don't join up in all three directions by hops of up to 6.3 Å, the longest that the search follows.", "In the supercell the potential has 0.67 eV for the saddle that limits its own easiest path, and on the same structures, with no atom moved, a second potential, PET-OMat, has 0.63 eV."]}, "run_times": {"this_property": ["The learned potential PET-MAD, relaxations and nudged elastic bands for a vacancy's hops, then single points of the smaller cell in PET-OMat (47 atoms, at least 2 paths, minima and saddles relaxed again with 287 atoms): 76 s on 16 vCPUs (AMD EPYC).", "The learned potential PET-MAD, finite-difference Hessian to precondition DFT's steps, 2 runs (47 atoms): 41 to 43 s each on 4 vCPUs (AMD EPYC).", "r²SCAN+rVV10 single point, 2 runs (47 atoms, 9 k-points, charged cell): 18 to 21 s each on 16 vCPUs (AMD EPYC).", "Together these used 36 vCPU-minutes."]}}